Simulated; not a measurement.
{"formula": "CuAuIn2S4", "space_group": "Fmm2", "property": "infrared spectrum", "method": {"name": "r²SCAN, from the harmonic vibrations at Γ and the Born charges", "program": "dft", "known_error": "In our tests of r²SCAN on 200 measured infrared and Raman lines of 41 crystals, half of the frequencies were within 1.6% and nine in ten within 7%, soft ones worst, but no intensity was compared with a measurement."}, "notes": ["By symmetry, the optical modes are 3A2, seen in Raman spectra alone; and 6A1 + 6B1 + 6B2, seen in both Raman and infrared spectra.", "Only a few kinds of bond are examined in naming a mode's motion, so it may also stretch others.", "The lines are at their harmonic, transverse frequencies. Stability away from Γ wasn't calculated. Intensities are areas, averaged over directions and for a mole of the formula as it's written. A relative one has the largest as 100, and is null where symmetry forbids the line. Brackets give the direction of the field that is absorbed. Only the main shares of the kinetic energy are given.", "The values leave out spin–orbit coupling.", "The remaining notes are on the crystal's structure and ground state.", "r²SCAN puts Cu's and Ag's filled d levels too high, so such a compound's gap is typically 0.6 to 1.1 eV too narrow, and can close."], "structure": {"cell": {"a": 7.994, "b": 7.987, "c": 11.441}, "sites": [["Cu", "4a", 0, 0, 0], ["Au", "4a", 0, 0, 0.4008], ["In", "8b", 0.25, 0.25, 0.2263], ["S", "8c", 0, 0.2469, 0.0972], ["S", "8d", 0.2151, 0, 0.8612]], "relaxed_in": "r²SCAN", "starting_structure": "a calculated one from the Alexandria database"}, "values": {"infrared_active_lines": 18, "strongest_line_cm-1": 286, "its_intensity_km_per_mol": 693, "total_intensity_km_per_mol": 1810, "highest_polar_longitudinal_frequency_cm-1": 352, "lines": [{"frequency_cm-1": 46, "symmetry": "B1 (∥ a)", "relative_intensity": 2, "raman_active": true, "kinetic_energy": "In 43%, Au 37%, S 17%"}, {"frequency_cm-1": 55, "symmetry": "A1 (∥ c)", "relative_intensity": 0, "raman_active": true, "kinetic_energy": "Au 61%, Cu 23%"}, {"frequency_cm-1": 56, "symmetry": "B2 (∥ b)", "relative_intensity": 0, "raman_active": true, "kinetic_energy": "Au 66%, In 24%"}, {"frequency_cm-1": 70, "symmetry": "A2", "relative_intensity": null, "raman_active": true, "kinetic_energy": "In 88%"}, {"frequency_cm-1": 73, "symmetry": "B2 (∥ b)", "relative_intensity": 6, "raman_active": true, "kinetic_energy": "Cu 47%, S 27%, In 26%"}, {"frequency_cm-1": 80, "symmetry": "B1 (∥ a)", "relative_intensity": 0, "raman_active": true, "kinetic_energy": "Cu 62%, In 24%"}, {"frequency_cm-1": 105, "symmetry": "B2 (∥ b)", "relative_intensity": 3, "raman_active": true, "kinetic_energy": "In 72%, S 26%"}, {"frequency_cm-1": 113, "symmetry": "A1 (∥ c)", "relative_intensity": 3, "raman_active": true, "kinetic_energy": "Cu 56%, S 19%, In 18%"}, {"frequency_cm-1": 123, "symmetry": "B1 (∥ a)", "relative_intensity": 1, "raman_active": true, "kinetic_energy": "In 65%, Cu 24%"}, {"frequency_cm-1": 221, "symmetry": "B2 (∥ b)", "relative_intensity": 16, "raman_active": true, "kinetic_energy": "S 52%, Cu 33%, In 16%", "motion": "stretches Cu–S"}, {"frequency_cm-1": 229, "symmetry": "A1 (∥ c)", "relative_intensity": 13, "raman_active": true, "kinetic_energy": "S 81%"}, {"frequency_cm-1": 263, "symmetry": "B2 (∥ b)", "relative_intensity": 54, "raman_active": true, "kinetic_energy": "S 84%, In 15%"}, {"frequency_cm-1": 273, "symmetry": "A1 (∥ c)", "relative_intensity": 49, "raman_active": true, "kinetic_energy": "S 77%, In 21%"}, {"frequency_cm-1": 273, "symmetry": "B1 (∥ a)", "relative_intensity": 0, "raman_active": true, "kinetic_energy": "S 85%"}, {"frequency_cm-1": 281, "symmetry": "A2", "relative_intensity": null, "raman_active": true, "kinetic_energy": "S 97%"}, {"frequency_cm-1": 286, "symmetry": "B1 (∥ a)", "relative_intensity": 100, "raman_active": true, "kinetic_energy": "S 80%, In 15%"}, {"frequency_cm-1": 300, "symmetry": "A1 (∥ c)", "relative_intensity": 7, "raman_active": true, "kinetic_energy": "S 98%"}, {"frequency_cm-1": 305, "symmetry": "B2 (∥ b)", "relative_intensity": 3, "raman_active": true, "kinetic_energy": "S 84%", "motion": "stretches Cu–S"}, {"frequency_cm-1": 320, "symmetry": "A2", "relative_intensity": null, "raman_active": true, "kinetic_energy": "S 91%"}, {"frequency_cm-1": 326, "symmetry": "B1 (∥ a)", "relative_intensity": 0, "raman_active": true, "kinetic_energy": "S 84%", "motion": "stretches Au–S"}, {"frequency_cm-1": 352, "symmetry": "A1 (∥ c)", "relative_intensity": 0, "raman_active": true, "kinetic_energy": "S 98%", "motion": "stretches Au–S and Cu–S"}]}, "ground_state": {"method": "r²SCAN", "program": "dft", "energy_above_hull_meV_per_atom": 51, "magnetic_order": "none"}, "notes_on_the_results": {"notes": ["The Born charges, as means over directions and each element's atoms, are 0.81 for Cu, 0.49 for Au, 2.96 for In and −1.80 for S. A line's dipole needn't follow from the mean Born charges, since their principal values run from −2.74 to −0.98 for S."]}, "run_times": {"this_property": ["r²SCAN DFPT Γ-point phonons, permittivity and Born charges with their ground state (8 atoms, 128 k-points, 432-point k-mesh for the density and further k-points of its own for the field's response): 2.1 min on 16 vCPUs (Intel Xeon)."]}}